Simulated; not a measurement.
{"formula": "BiRu2O7", "space_group": "I2_12_12_1", "property": "relaxed structure and formation energy", "method": {"name": "r²SCAN", "program": "dft", "known_error": "On oxides and halides in our tests, it missed measured formation enthalpies by 0.07 eV per atom and volumes by 1% on average. Its competing phases and elements may have used any of our builds. Put on one zero, their energies agreed within 0.13 meV per atom in nine of ten, but about one magnetic run in fifty ended in another state."}, "notes": ["A learned potential took the relaxation's first steps, and DFT finished it. No distortion of lower symmetry was looked for, except any that an order of spins or orbitals brings, so the crystal may be unstable against one.", "The values with spin–orbit coupling rest on a further run, with no atom moved and the spins started along c. All the others leave it out. In our tests on four compounds of Pb, formation energies lay 0.12 eV per atom below measured enthalpies on average without the coupling, and 0.03 below with it.", "The hull is built from a list of measured and predicted phases of these elements, in the same method. Most of those were relaxed by a learned potential and then loosely by DFT, which in a few left the potential's cell as it was.", "In our tests the cohesive energies of 22 transition metals missed by 0.4 eV per atom on average, and a compound carries its elements' errors in proportion.", "Without spin–orbit coupling, which lowers free atoms of Tl, Pb, Bi and Po, the cohesive energy is too high.", "A label such as Ru1 counts that element's sites, in the structure's order.", "The formation energy is relative to rhombohedral Bi, hcp Ru and O₂ molecules.", "Our list of phases has no other structure of this formula, so none was compared.", "Without a U, r²SCAN can turn an insulating oxide or halide with moments into a metal.", "The magnetic orders were compared without spin–orbit coupling, which is strong on Ru, and can change which is lowest.", "r²SCAN can give a metal moments that are too large, or that the real one lacks, and can choose the wrong order."], "caution": "Some of these results are doubtful; see the notes after them.", "structure": {"cell": {"a": 7.161, "b": 7.246, "c": 10.181}, "sites": [["Bi", "4b", 0.25, 0.199, 0], ["Ru", "4a", 0.9912, 0, 0.25], ["Ru", "4b", 0.25, 0.7401, 0], ["O", "4c", 0, 0.25, 0.1755], ["O", "4c", 0, 0.25, 0.5532], ["O", "4c", 0, 0.25, 0.8996], ["O", "8d", 0.1907, 0.4376, 0.3728], ["O", "8d", 0.1929, 0.0477, 0.3785]], "relaxed_in": "r²SCAN", "before_relaxation": {"source": "a calculated one from the Materials Project", "space_group": "I2_12_12_1", "cell": {"a": 7.222, "b": 7.271, "c": 10.184}, "sites": [["Bi", "4b", 0.25, 0.2305, 0], ["Ru", "4a", 0.9949, 0, 0.25], ["Ru", "4b", 0.25, 0.7484, 0], ["O", "4c", 0, 0.25, 0.1742], ["O", "4c", 0, 0.25, 0.5505], ["O", "4c", 0, 0.25, 0.887], ["O", "8d", 0.1872, 0.4526, 0.3795], ["O", "8d", 0.1923, 0.0422, 0.3797]]}}, "values": {"formation_energy_eV_per_atom": -0.984, "energy_above_hull_meV_per_atom": 94, "cohesive_energy_eV_per_atom": 4.46, "band_gap_eV": 0.0, "states_at_fermi_level_per_eV_per_atom": 0.17, "unenhanced_sommerfeld_coefficient_mJ_per_K2_per_mol_of_atoms": 0.39, "density_g_per_cm3": 6.58, "volume_Å3_per_atom": 13.21, "magnetic_order": "antiferromagnetic", "kind_of_order_is_decided_in_this_method": true, "net_moment_μB_per_formula_unit": 0.0, "formation_energy_with_spin_orbit_eV_per_atom": -0.939, "band_gap_with_spin_orbit_eV": 0.0, "states_at_fermi_level_with_spin_orbit_per_eV_per_atom": 0.18, "dimensions_of_bonding": 3, "is_polar": false, "nearest_neighbours_Å": {"Ru–O": 1.86, "Bi–O": 2.09}, "neighbours": {"Bi": "8 O (4 at 2.09 to 2.21, 2 at 2.56 and 2 at 2.97 Å)", "Ru1 and Ru2": "6 O at 1.86 to 2.02 Å [RuO₆ octahedron, angles 81 to 94°]", "O1": "2 Ru at 1.96 Å (135° apart) and 2 Bi at 2.56 Å", "O2": "2 Ru at 1.87 Å (146° apart)", "O3": "2 Bi at 2.09 Å (122° apart)", "O4": "2 Ru at 1.86 and 1.88 Å (142° apart) and 1 Bi at 2.97 Å", "O5": "2 Ru at 1.98 and 2.02 Å and 1 Bi at 2.21 Å"}, "shortest_distances_of_other_pairs_Å": {"Bi–Ru": 3.32, "Ru–Ru": 3.53, "Bi–Bi": 3.66}, "lowest_mixture_of_other_formulas": [{"formula": "BiRuO4", "space_group": "P2_1/c", "share_of_atoms": 0.6, "formation_energy_eV_per_atom": -1.193, "structure_is_from": "Alexandria"}, {"formula": "Ru2O5", "space_group": "C2/c", "share_of_atoms": 0.35, "formation_energy_eV_per_atom": -1.031, "structure_is_from": "Alexandria"}, {"formula": "O2", "space_group": "C2/m", "share_of_atoms": 0.05, "formation_energy_eV_per_atom": -0.028, "structure_is_from": "the Materials Project"}], "energy_above_that_mixture_meV_per_atom": 94}, "notes_on_the_results": {"notes": ["The states at the Fermi level are averaged over about 0.1 eV. Its bands overlap so little that this average may be what gives it most of them, so they and the Sommerfeld coefficient are only rough.", "Through its 8 O, Bi shares edges with 2 Bi and 6 Ru. Through its 6 O, Ru1 shares edges with 4 Bi, and corners with 6 Ru (Ru–O–Ru 133 to 142°). Through its 6 O, Ru2 shares edges with 2 Bi, and corners with 6 Ru (Ru–O–Ru 133 to 146°).", "It has no gap, as the valence and conduction bands overlap, by at least 0.04 eV.", "With spin–orbit coupling it has no gap, as the valence and conduction bands overlap by at least 0.04 eV. Without it there is none, as they overlap by at least 0.04 eV. The two overlaps come from different k-points, so a change in them needn't all be the coupling's."]}, "run_times": {"relaxation_and_ground_state": ["The learned potential PET-MAD, first guess at the structure, which DFT may not use (20 atoms): 11 s on 4 vCPUs (Intel Xeon).", "r²SCAN single point, 9 runs: from 12 s (20 atoms, 5×5×5 k-mesh, light settings) to 2.9 min (20 atoms, 5×5×5 k-mesh, spin-polarised, light settings) on 4 vCPUs, summing to 8.9 min.", "r²SCAN single point, 10 runs (spin-polarised): from 21 s (40 atoms, 64 k-points, light settings) to 99 s (40 atoms, 192 k-points) on 16 vCPUs, summing to 9.0 min.", "r²SCAN single point (20 atoms, 5×5×5 k-mesh, spin-polarised, light settings): 4 s on one H100 GPU.", "r²SCAN relaxation (20 atoms, 144 k-points, spin-polarised, 7 steps): 6 s on one H100 GPU.", "r²SCAN relaxation, 3 runs (spin-polarised): from 49 s (20 atoms, 144 k-points, 7 steps) to 3.6 min (40 atoms, 72 k-points, 8 steps) on 16 vCPUs, summing to 6.1 min.", "r²SCAN single point, 3 runs (spin-polarised): from 4.1 min (20 atoms, 5×5×5 k-mesh, light settings) to 24 min (40 atoms, 64 k-points, light settings) on 4 vCPUs, summing to 33 min.", "r²SCAN single point, 3 runs (spin-polarised, light settings): from 57 s (20 atoms, 128 k-points) to 3.3 min (40 atoms, 64 k-points) on 16 vCPUs (AMD EPYC), summing to 6.9 min.", "r²SCAN single point (40 atoms, 64 k-points, spin-polarised, light settings): 46 s on one H100 GPU.", "r²SCAN single point, with its SCF unconverged, 2 runs (spin-polarised, light settings): 9.2 min (40 atoms, 64 k-points) and 11 min (20 atoms, 128 k-points) on 4 vCPUs (Intel Xeon).", "r²SCAN single point with band energies, 2 runs (40 atoms, 200 k-points, spin-polarised): 2.2 min (bands at 107 k-points) and 2.3 min (bands at 41 k-points) on 16 vCPUs (AMD EPYC).", "r²SCAN single point with band energies (40 atoms, 200 k-points, bands at 10 k-points, spin-polarised): 6 s on one H100 GPU.", "r²SCAN single point with density of states (40 atoms, 32 k-points, 256-point k-mesh for the density of states, spin-polarised): 3.0 min on 4 vCPUs (AMD EPYC 9R45).", "r²SCAN+SOC single point with density of states (40 atoms, 32 k-points, 256-point k-mesh for the density of states): 20 min on 16 vCPUs (AMD EPYC).", "r²SCAN+SOC single point with band energies (40 atoms, 32 k-points, bands at 13 k-points): 32 s on one H100 GPU.", "Together these used 17 vCPU-hours and 93 s of an H100."]}}